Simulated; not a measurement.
{"formula": "Y4C5", "space_group": "Pbam", "property": "relaxed structure and formation energy", "method": {"name": "r²SCAN", "program": "dft", "known_error": "On alloys and other crystals with few anions or none in our tests, it missed measured formation enthalpies by 0.05 eV per atom and volumes by 1.5% on average. Its competing phases and elements may have used one too. Put on one zero, their energies agreed within 0.13 meV per atom in nine of ten, but about one magnetic run in fifty ended in another state."}, "notes": ["A learned potential took the relaxation's first steps, and DFT finished it. No distortion of lower symmetry was looked for, except any that an order of spins or orbitals brings, so the crystal may be unstable against one.", "The hull is built from a list of measured and predicted phases of these elements, in the same method. Most of those were relaxed by a learned potential and then loosely by DFT, which in a few left the potential's cell as it was.", "In our tests the cohesive energies of 22 transition metals missed by 0.4 eV per atom on average, and a compound carries its elements' errors in proportion.", "The states at the Fermi level are averaged over about 0.1 eV.", "A label such as Y1 counts that element's sites, in the structure's order.", "The formation energy is relative to hcp Y (ferromagnetic in r²SCAN, unlike the real metal; the moments lower that metal by about 40 meV per Y atom) and graphite.", "Our list of phases has no other structure of this formula, so none was compared."], "values": {"formation_energy_eV_per_atom": -0.471, "energy_above_hull_meV_per_atom": 0, "cohesive_energy_eV_per_atom": 6.53, "band_gap_eV": 0.0, "states_at_fermi_level_per_eV_per_atom": 0.35, "unenhanced_sommerfeld_coefficient_mJ_per_K2_per_mol_of_atoms": 0.82, "density_g_per_cm3": 4.77, "volume_Å3_per_atom": 16.09, "magnetic_order": "none", "dimensions_of_bonding": 3, "is_polar": false, "nearest_neighbours_Å": {"C–C": 1.32, "Y–C": 2.41}, "neighbours": {"Y1": "9 C at 2.44 to 2.89 Å and 10 Y at 3.47 to 3.76 Å", "Y2": "5 C at 2.41 to 2.71 Å and 10 Y at 3.37 to 3.76 Å", "C1": "6 Y (2 at 2.44 and 4 at 2.49 Å)", "C2": "1 C at 1.32 Å and 6 Y (1 at 2.59, 3 at 2.71 and 2 at 2.89 Å)", "C3": "1 C at 1.32 Å and 5 Y (1 at 2.41, 2 at 2.49 and 2 at 2.62 Å)"}, "lowest_mixture_of_other_formulas": [{"formula": "Y3C4", "space_group": "P4/mnc", "share_of_atoms": 0.933, "formation_energy_eV_per_atom": -0.475, "structure_is_from": "the Materials Project"}, {"formula": "Y2C", "space_group": "R-3m", "share_of_atoms": 0.067, "formation_energy_eV_per_atom": -0.418, "structure_is_from": "the Materials Project"}], "energy_above_that_mixture_meV_per_atom": 0}, "structure": {"cell": {"a": 6.592, "b": 11.963, "c": 3.673}, "sites": [["Y", "4g", 0.1067, 0.1957, 0], ["Y", "4h", 0.2434, 0.9574, 0.5], ["C", "2a", 0, 0, 0], ["C", "4h", 0.0992, 0.656, 0.5], ["C", "4h", 0.1387, 0.7645, 0.5]], "relaxed_in": "r²SCAN", "before_relaxation": {"source": "a calculated one from the Materials Project", "space_group": "Pbam", "cell": {"a": 6.591, "b": 11.963, "c": 3.668}, "sites": [["Y", "4g", 0.1076, 0.1955, 0], ["Y", "4h", 0.2437, 0.9573, 0.5], ["C", "2a", 0, 0, 0], ["C", "4h", 0.0989, 0.6558, 0.5], ["C", "4h", 0.1381, 0.7646, 0.5]]}}, "notes_on_the_results": {"notes": ["Through its 9 C, Y1 shares faces with 4 Y, edges with 10 Y, and corners with 5 Y. Through its 5 C, Y2 shares edges with 8 Y, and corners with 8 Y (Y–C–Y 95 to 180°).", "The relaxed crystal is itself among the listed phases, one from the Materials Project, and the Materials Project or the COD lists a sample in its space group.", "No lower state came from starting with parallel spins."]}, "run_times": {"relaxation_and_ground_state": ["r²SCAN single point, 4 runs (18 atoms): from 12 s (36 k-points, spin-polarised) to 29 s (300 k-points) on 4 vCPUs, summing to 86 s.", "r²SCAN single point (18 atoms, 112 k-points, spin-polarised, light settings): 6 s on 16 vCPUs (AMD EPYC).", "r²SCAN relaxation (18 atoms, 120 k-points, 6 steps): 31 s on 4 vCPUs (Intel Xeon 6975P-C).", "r²SCAN single point with band energies (18 atoms, 162 k-points, bands at 167 k-points): 3.1 min on 4 vCPUs (AMD EPYC 7R43).", "Together these used 22 vCPU-minutes."]}}